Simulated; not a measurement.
{"formula": "Sr2TeF2", "space_group": "I4/mmm", "property": "point defect", "of": {"defect": "Br on Te's site"}, "method": {"name": "HSE06 supercell at one k-point, with the atoms held where r²SCAN left them after a search in PBEsol, and corrected for its size", "program": "VASP 6.6.1, with our DFT code for the band gap and the permittivities, and pydefect 0.10.1 for the correction"}, "notes": ["Charges from +1 to −1 were calculated, in a supercell of 60 atoms whose images lie 11.8 Å apart. There, at one mean-value k-point, away from Γ, VASP relaxed ten defect structures with PBEsol, and then, with r²SCAN, the best at each charge that the defect held. A relaxation stops, often at its first step in the second functional, once it is predicted to gain under 4 meV more in the first or 8 meV in the second, and that gain is counted. One that runs out of steps may have up to 50 meV left. The size correction (after Kumagai and Oba) uses a static permittivity of 10.7 to 11.8 by axis.", "Only the nearest neighbours are listed, so longer bonds may be left out.", "The remaining notes are on the crystal's structure and ground state.", "The gap in r²SCAN is typically 20 to 30% too narrow, by our tests."], "caution": "Some of these results are doubtful; see the notes after them.", "values": {"host_band_gap_eV": 3.12, "stable_charges": [1, 0], "transition_levels": [{"charges": "+1/0", "above_valence_band_eV": 2.97, "below_conduction_band_eV": 0.15, "kind": "shallow donor"}]}, "structure": {"cell": {"a": 4.161, "c": 13.18}, "sites": [["Sr", "4e", 0, 0, 0.3534], ["Te", "2a", 0, 0, 0], ["F", "4d", 0, 0.5, 0.25]], "relaxed_in": "r²SCAN", "starting_structure": "a calculated one, made by putting other elements into a structure from the Materials Project or the Crystallography Open Database and relaxing it with the learned potential PET-OMat"}, "ground_state": {"method": "r²SCAN", "program": "our DFT code", "energy_above_hull_meV_per_atom": 16, "magnetic_order": "none"}, "notes_on_the_results": {"notes": ["VASP then ran HSE06 on two of the defect's structures and on the perfect cell, with the atoms held. Those are the states that were stable in r²SCAN or might become so, and the hybrid hasn't tested any other charge. The valence-band top is the perfect cell's highest level, moved by r²SCAN's step from its k-point to the true top, and the gap of 3.1 eV is HSE06's by our DFT code. These values leave out spin–orbit coupling, which narrows the ground state's gap by 0.04 eV.", "As the Fermi level rises through the gap, the defect's charge goes from +1 to 0. (+1/0) is shallow: no deeper state of its electron was found, and a hydrogen-like model with a calculated band mass of 1.5 free-electron masses binds it by roughly 0.15 eV. No negative state was found to be stable in the gap.", "Counting from the valence-band top, the study from r²SCAN's energies, in the same gap, has (+1/0) shallow, about 0.15 eV from the conduction-band bottom by a hydrogen-like model.", "At a charge of +1, it has 8 Sr at 3.55 to 3.59 Å, 8 F at 3.86 Å and 4 Te at 4.05 Å, where Te had 8 Sr at 3.52 Å, 8 F at 3.90 Å and 4 Te at 4.16 Å.", "In HSE06 some of the charge is in a band at a charge of 0, so that state is left out.", "At a charge of −1 the extra electrons spread widely from each of the search's usual starting structures that settled in PBEsol, whose conduction band lies too low. So four distorted starting structures were relaxed again at a k-point where that band lies 0.18 eV higher. None gave a settled structure with those electrons localised in the gap. A DX centre isn't ruled out.", "These further numbers aren't settled. A state at a charge of 0 isn't counted, since some of the charge is in a band. If it is counted, then by HSE06's own states, at +1 and 0, (+1/0) lies 0.07 eV below the conduction-band bottom. The energy of so spread an electron depends on the cell. At its one k-point, the perfect crystal's lowest empty level lies 0.22 eV above the conduction-band bottom, and the electron gains up to 0.10 eV by exchange with itself.", "A shallow level's depth isn't the hybrid's own, since the model takes its mass and permittivity from the study in r²SCAN. HSE06 often makes so wide a gap too narrow, by a few tenths of an eV or, in the widest, by over 2 eV, so levels may lie further from one edge or both than is given, and one just inside the true gap may be missed."], "on_the_method": {"known_error": "Twenty donors' levels were 0.13 eV from measured ones on average, but the eight deeper than 0.1 eV were 0.3 off and the worst 1.2."}}, "run_times": {"this_property": ["Our DFT code, r²SCAN single point (5 atoms, 72 k-points): 5 s on 4 vCPUs (Intel Xeon).", "Our DFT code, HSE06 single point (5 atoms, 72 k-points): 7 s on 16 vCPUs (AMD EPYC).", "Our DFT code, r²SCAN single point with band energies (5 atoms, 147 k-points, bands at 4 k-points): 6 s on 4 vCPUs (Intel Xeon).", "Our DFT code, r²SCAN DFPT Γ-point phonons, permittivity and Born charges with their ground state (5 atoms, 72 k-points, 243-point k-mesh for the density and further k-points of its own for the field's response): 68 s on 4 vCPUs (Intel Xeon).", "pydefect, finite-size charge corrections, 10 runs: 2 s each on 4 vCPUs (AMD EPYC), summing to 20 s.", "Its runs, timed or not, include those on the perfect crystal, and the semilocal search for the defect's structures."]}}